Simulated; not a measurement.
{"molecule": "Zr(OiPr)4", "what": "How tetraisopropoxozirconium ionises, takes up an electron and breaks into ions, in the gas", "formula": "C12H28O4Zr", "ligands": {"OiPr": "isopropoxo"}, "about": "Each species is calculated as one molecule in vacuum, in its lowest form found. Molecules are chosen to fill series, and some have never been made.", "series": ["The ions of M(OiPr)4, in the gas", "The ions of ZrX4, in the gas", "The ions of ZrCl₄₋ₙ(OiPr)ₙ, in the gas", "The ions of Zr(OiPr)ₙ, in the gas", "Ions by the loss of OiPr from M(OiPr)4, in the gas", "Ions by the loss of X from ZrX4, in the gas", "Ions by the loss of OiPr from Zr(OiPr)ₙ, in the gas"], "method": {"program": "PySCF 2.15.1, with density fitting. Our own code converges most of its orbitals, by direct minimisation, moves the atoms, and does some of its sums in a faster order.", "structures": "Relaxed in ωB97X-D3(BJ) and def2-TZVP (def2-SVP on C and H past 12 atoms), with core potentials beyond Kr, and with diffuse s and p functions for an anion. Differences of its forces gave the harmonic vibrations. Hirshfeld's charges and spins rest on spherical, spin-restricted Hartree–Fock atoms in their ground configurations, with fractional fillings.", "search": "A neutral's shapes, conformers and spins were searched with the learned potential OrbMol-v2, and then with DFT. Each ion was relaxed in its likely spins, first in def2-SVP, from the neutral's structure, from forms that the potential proposed and, with up to 8 atoms, from stretched and bent ones. It's the lowest form that any start reached, even if its bonds changed. Other isomers weren't searched for, and may lie lower.", "energies": "Differences of single points on those structures, with all electrons and scalar relativity (X2C), in x2c-TZVPPall with diffuse s, p and d functions (on H, x2c-TZVPall with a diffuse s). Each electronic state is the lowest found in ωB97X-D3(BJ), and the other methods start from it. Open shells are unrestricted, and so is a singlet where that was found to lower it. The main method is ωB97M-V, whose VV10 term is added after convergence, and B2GP-PLYP is a double hybrid. Each species has the spin that is lowest in ωB97M-V, unless all three other functionals put another lower. PBE0, and r²SCAN more so, tend to spread a hole or an extra electron too widely, which makes such ions too stable. An anion counts only if it holds its electron, in ωB97M-V and at its own structure, since the energy of one that doesn't depends on the basis.", "shared_terms": "Every method's value includes the same spin–orbit shift, from two-component X2C with Boettger's screening, in a split-valence basis, with 30% exact and 70% non-collinear Slater exchange, whose spin part is scaled where a transition metal's spin would otherwise change. In tests that scaling itself lowered a state by up to 0.14 eV (2% of an ionisation energy), and which states had it isn't recorded. The shift can also miss much of a degenerate level's lowering, which matters most in small radicals of heavy metals. Adiabatic values and thresholds are for 0 K, with the same unscaled zero-point energies. Vertical ones have none. An affinity is positive where the anion lies below the neutral.", "neutrals_whose_search_was_refined_in_PBE0-D3(BJ)_in_dft": ["Zr(OiPr)4", "Zr(OiPr)3", "OiPr"]}, "checks_against_measurements": ["On 24 measured vertical ionisation energies of transition metals' compounds (d⁰ and d¹⁰ halides and oxides, metallocenes and two carbonyls), ωB97M-V is off by a mean of 0.22 eV (2.3%), which passes the limit of 5% that was set beforehand, as do its trends. It had no case like this one, so this counts as unchecked.", "On 23 measured adiabatic ionisation energies of transition metals' compounds (small oxides, carbonyls, Cp compounds and three monofluorides), ωB97M-V is off by a mean of 0.22 eV (2.9%), which passes the limit of 5% that was set beforehand, as do its trends. It had no case like this one, so this counts as unchecked.", "On 36 measured adiabatic electron affinities of transition metals' compounds (mostly oxides and carbonyls, with only two halides), ωB97M-V is off by a mean of 0.20 eV (9.8%), which passes the limit of 12% that was set beforehand, as do its trends. It had no case like this one, so this counts as unchecked.", "On 14 measured vertical detachment energies (two thirds of them of metal halides' closed-shell anions), ωB97M-V is off by a mean of 0.13 eV (2.7%), but that is too few to judge. It gave no value for 1 more. Its mean signed error is -2.0%, and its largest is 0.22 eV. Its differences between related molecules are 17% off, and 5 of the 5 that are clearly not zero have the right sign. The other methods' mean errors are PBE0-D3(BJ) 11.1% on 14, r²SCAN-D4 15.0% on 14, B2GP-PLYP-D3(BJ) 5.4% on 14, CCSD(T) 1.2% on 14.", "On 16 measured thresholds of dissociative ionisation (of halomethanes, three hydrides and three carbonyls), ωB97M-V is off by a mean of 0.25 eV (2.1%), which passes the limit of 3% that was set beforehand, as do its trends. It had no case like this one, so this counts as unchecked.", "Vertical affinities and the other thresholds have no check of their own."], "check_of_the_search": "120 of these molecules, of up to 25 atoms, were drawn at random and calculated again from other starts, with twice the search. Of 63 main-group ones, 59 kept their ionisation energies and adiabatic affinity within 0.05 eV (about 0.5% of an ionisation energy), and in 1 a value changed by over 0.2 eV or only one search found the ion. Of 57 with a transition metal, 54 kept their ionisation energies and adiabatic affinity within 0.05 eV (about 0.5% of an ionisation energy), and in none a value changed by over 0.2 eV or only one search found the ion.", "check_in_a_second_code": "Psi4 1.11 repeated ωB97M-V's single points for 56 small molecules drawn at random, from its own first guess and with no search for the electronic state. Of 99 adiabatic ionisation energies and affinities, 88 agree within 0.02 eV (about 0.2% of an ionisation energy, or 1% of an affinity), and 9 differ by over 0.1 eV. In 8 of those Psi4's total energies are the higher, as they would be if it stopped in a higher state. The median difference is 0.3 meV. ", "ionisation": {"vertical_ionisation_energy": {"eV": {"ωB97M-V": 9.34, "PBE0-D3(BJ)": 8.69, "r²SCAN-D4": 8.2, "B2GP-PLYP-D3(BJ)": 9.17}, "agreement": "They agree on its sign, and span 1.14 eV (12% of ωB97M-V's).", "of_which_eV": {"spin–orbit": 0.0}}, "adiabatic_ionisation_energy": {"eV": {"ωB97M-V": 8.61, "PBE0-D3(BJ)": 8.41, "r²SCAN-D4": 8.25, "B2GP-PLYP-D3(BJ)": 8.64}, "agreement": "They agree on its sign, and span 0.39 eV (5% of ωB97M-V's).", "of_which_eV": {"zero-point": -0.01, "spin–orbit": 0.0}}, "the_ion's_relaxation_from_the_neutral's_structure_in_ωB97M-V_eV": -0.71, "the_orbital_that_is_emptied_in_ωB97M-V": {"percent_on": {"O 2p": 74, "H 1s": 13, "C 2p": 11}, "rms_radius_Å": 2.4, "without_that_electron_it_is_a": "doublet"}}, "attachment": {"adiabatic_electron_affinity": {"eV": {"ωB97M-V": -0.43, "PBE0-D3(BJ)": -0.45, "r²SCAN-D4": -0.29, "B2GP-PLYP-D3(BJ)": -0.54}, "agreement": "They agree on its sign, and span 0.25 eV (58% of ωB97M-V's).", "of_which_eV": {"zero-point": 0.08, "spin–orbit": 0.0}}, "anion's_vertical_detachment_energy": {"eV": {"ωB97M-V": 1.11, "PBE0-D3(BJ)": 1.11, "r²SCAN-D4": 1.15, "B2GP-PLYP-D3(BJ)": 1.01}, "agreement": "They agree on its sign, and span 0.14 eV (13% of ωB97M-V's).", "of_which_eV": {"spin–orbit": 0.0}}, "the_extra_electron's_orbital_in_the_relaxed_anion_in_ωB97M-V": {"percent_on": {"Zr 4d": 62, "Zr 5s": 28, "O 2p": 5}, "rms_radius_Å": 1.9, "without_that_electron_it_is_a": "singlet"}, "notes": ["At the neutral's structure, Zr(OiPr)4⁻ isn't bound in these calculations, so no vertical affinity is given.", "In ωB97M-V the anion lies above the neutral and a free electron, so it's at best metastable."]}, "breaking": {"a_threshold_is": "The least energy that an electron has to bring, for two parts at rest in their lowest forms. An ion can appear later than that, since no barrier or rate of breaking is calculated, and attachment happens only at the molecule's resonances, which aren't calculated either. A negative threshold means that the step gives out energy. To break a bond into neutrals or an ion pair, an electron usually has to excite the molecule first, which can take several eV more than the energy given. Only the breaks that are listed were calculated, and another, such as one within a ligand or the loss of H2 or HX, may need less.", "breaks": [{"parts": [{"species": "Zr(OiPr)3", "name": "triisopropoxozirconium", "spins": {"Zr(OiPr)3": "doublet", "Zr(OiPr)3⁺": "singlet", "Zr(OiPr)3⁻": "singlet"}, "in_ωB97M-V_eV": {"adiabatic ionisation energy": 5.62, "adiabatic electron affinity": 0.28}}, {"species": "OiPr", "name": "isopropoxyl radical", "spins": {"OiPr": "doublet", "OiPr⁺": "singlet", "OiPr⁻": "singlet"}, "in_ωB97M-V_eV": {"adiabatic ionisation energy, to OiPr⁺ (rearranged)": 5.56, "adiabatic electron affinity": 1.72}, "notes": ["OiPr⁺ has 1 stretched or broken C–H bond (1.89 Å) and 1 new O–H contact at a bonding distance (0.98 Å).", "In the search's def2-SVP, the lowest form with the neutral's bonds is a triplet 4.2 eV higher, which may not be a minimum."]}], "thresholds": [{"bond dissociation energy at 0 K": "Zr(OiPr)4 → Zr(OiPr)3 + OiPr", "eV": {"ωB97M-V": 4.95, "PBE0-D3(BJ)": 4.78, "r²SCAN-D4": 4.71, "B2GP-PLYP-D3(BJ)": 5.05}, "agreement": "They agree on its sign, and span 0.34 eV (7% of ωB97M-V's).", "of_which_eV": {"zero-point": -0.1, "spin–orbit": 0.0}}, {"dissociative ionisation": "e⁻ + Zr(OiPr)4 → Zr(OiPr)3⁺ + OiPr + 2 e⁻", "eV": {"ωB97M-V": 10.56, "PBE0-D3(BJ)": 10.36, "r²SCAN-D4": 10.3, "B2GP-PLYP-D3(BJ)": 10.6}, "agreement": "They agree on its sign, and span 0.30 eV (3% of ωB97M-V's).", "of_which_eV": {"zero-point": -0.04, "spin–orbit": 0.0}, "dissociation_energy_of_Zr(OiPr)4⁺_into_these_in_ωB97M-V_eV": 1.95}, {"dissociative ionisation": "e⁻ + Zr(OiPr)4 → Zr(OiPr)3 + OiPr⁺ (rearranged) + 2 e⁻", "eV": {"ωB97M-V": 10.51, "PBE0-D3(BJ)": 10.43, "r²SCAN-D4": 10.4, "B2GP-PLYP-D3(BJ)": 10.65}, "agreement": "They agree on its sign, and span 0.25 eV (2% of ωB97M-V's).", "of_which_eV": {"zero-point": -0.05, "spin–orbit": 0.0}, "dissociation_energy_of_Zr(OiPr)4⁺_into_these_in_ωB97M-V_eV": 1.9}, {"dissociative attachment": "e⁻ + Zr(OiPr)4 → Zr(OiPr)3⁻ + OiPr", "eV": {"ωB97M-V": 4.67, "PBE0-D3(BJ)": 4.58, "r²SCAN-D4": 4.52, "B2GP-PLYP-D3(BJ)": 4.76}, "agreement": "They agree on its sign, and span 0.24 eV (5% of ωB97M-V's).", "of_which_eV": {"zero-point": -0.16, "spin–orbit": 0.0}, "dissociation_energy_of_Zr(OiPr)4⁻_into_these_in_ωB97M-V_eV": 4.24}, {"dissociative attachment": "e⁻ + Zr(OiPr)4 → Zr(OiPr)3 + OiPr⁻", "eV": {"ωB97M-V": 3.22, "PBE0-D3(BJ)": 3.15, "r²SCAN-D4": 3.04, "B2GP-PLYP-D3(BJ)": 3.28}, "agreement": "They agree on its sign, and span 0.24 eV (7% of ωB97M-V's).", "of_which_eV": {"zero-point": -0.15, "spin–orbit": 0.0}, "dissociation_energy_of_Zr(OiPr)4⁻_into_these_in_ωB97M-V_eV": 2.79}, {"ion pair": "e⁻ + Zr(OiPr)4 → Zr(OiPr)3⁺ + OiPr⁻ + e⁻", "eV": {"ωB97M-V": 8.84, "PBE0-D3(BJ)": 8.73, "r²SCAN-D4": 8.63, "B2GP-PLYP-D3(BJ)": 8.82}, "agreement": "They agree on its sign, and span 0.21 eV (2% of ωB97M-V's).", "of_which_eV": {"zero-point": -0.09, "spin–orbit": 0.0}}]}], "notes": ["In ωB97M-V the lowest dissociative ionisation here is e⁻ + Zr(OiPr)4 → Zr(OiPr)3 + OiPr⁺ (rearranged) + 2 e⁻, at 10.51 eV. Another is lower in PBE0-D3(BJ), r²SCAN-D4 and B2GP-PLYP-D3(BJ).", "Of the thresholds given, the lowest whose ion keeps its own bonds is e⁻ + Zr(OiPr)4 → Zr(OiPr)3⁺ + OiPr + 2 e⁻, at 10.56 eV.", "In ωB97M-V the lowest dissociative attachment here is e⁻ + Zr(OiPr)4 → Zr(OiPr)3 + OiPr⁻, at 3.22 eV. It's the lowest in the other methods too."]}, "structures": [{"species": "Zr(OiPr)4", "spin": "singlet", "in_ωB97X-D3(BJ)": {"parts": [{"part": "Zr", "count": 1, "Hirshfeld_charge_e": 0.81}, {"part": "OiPr", "count": 4, "distances_Å": {"Zr–O": 1.931}, "Hirshfeld_charge_e": -0.2}], "angles_degrees": {"O–Zr–O": [109, 110]}, "zero_point_energy_eV": 10.709, "atoms_Å": "Zr 0.000 0.000 0.000; C -1.873 3.525 -0.662; C -1.599 2.393 -1.648; C -2.882 1.734 -2.145; O -0.774 1.429 -1.044; H -2.417 3.139 0.215; H -2.479 4.319 -1.128; H -0.927 3.968 -0.314; H -1.053 2.806 -2.518; H -3.525 2.461 -2.667; H -2.649 0.913 -2.840; H -3.447 1.317 -1.295; C 3.952 -0.042 0.633; C 3.236 -0.080 -0.715; C 3.512 1.166 -1.552; O 1.852 -0.218 -0.513; H 3.717 -0.945 1.217; H 5.044 0.014 0.500; H 3.624 0.838 1.211; H 3.585 -0.968 -1.276; H 4.587 1.270 -1.767; H 2.968 1.114 -2.507; H 3.175 2.066 -1.012; C -2.665 -2.360 -1.860; C -1.645 -2.774 -0.803; C -0.626 -3.774 -1.343; O -0.981 -1.637 -0.314; H -2.153 -1.896 -2.719; H -3.236 -3.230 -2.223; H -3.373 -1.627 -1.444; H -2.184 -3.241 0.044; H -0.074 -3.332 -2.189; H 0.101 -4.041 -0.560; H -1.120 -4.695 -1.690; C -1.017 2.286 3.143; C -0.077 1.084 3.135; C 1.357 1.469 3.489; O -0.105 0.468 1.872; H -2.038 1.975 2.874; H -0.679 3.035 2.409; H -1.048 2.759 4.138; H -0.438 0.347 3.878; H 1.738 2.210 2.767; H 1.414 1.905 4.499; H 2.012 0.585 3.453"}}, {"species": "Zr(OiPr)4⁺", "spin": "doublet", "⟨S²⟩_in_ωB97M-V": 0.76, "starts_relaxed": {"by the learned potential": 38, "by DFT": 3}, "in_ωB97X-D3(BJ)": {"parts": [{"part": "Zr", "count": 1, "Hirshfeld_charge_e": 0.86, "Hirshfeld_spin": 0.01}, {"part": "OiPr", "count": 2, "distances_Å": {"Zr–O": 1.897}, "Hirshfeld_charge_e": -0.09, "Hirshfeld_spin": 0.01}, {"part": "OiPr", "count": 1, "distances_Å": {"Zr–O": 2.219}, "Hirshfeld_charge_e": 0.41, "Hirshfeld_spin": 0.96}, {"part": "OiPr", "count": 1, "distances_Å": {"Zr–O": 1.885}, "Hirshfeld_charge_e": -0.09, "Hirshfeld_spin": 0.0}], "angles_degrees": {"O–Zr–O": [103, 107, 110, 112, 113]}, "zero_point_energy_eV": 10.695, "atoms_Å": "Zr 0.000 0.000 0.000; C -0.543 3.287 -1.887; C -1.531 2.131 -1.956; C -2.874 2.453 -1.317; O -0.958 0.995 -1.300; H -0.374 3.582 -0.837; H -0.931 4.162 -2.429; H 0.422 3.004 -2.336; H -1.680 1.840 -3.010; H -3.355 3.296 -1.835; H -3.553 1.587 -1.371; H -2.739 2.729 -0.259; C 3.941 0.187 0.635; C 3.207 0.099 -0.694; C 3.308 1.372 -1.523; O 1.827 -0.188 -0.453; H 3.821 -0.743 1.211; H 5.017 0.352 0.470; H 3.552 1.026 1.234; H 3.601 -0.751 -1.278; H 4.358 1.588 -1.773; H 2.744 1.272 -2.463; H 2.908 2.230 -0.957; C -2.666 -2.331 -1.623; C -1.155 -2.708 -1.310; C -0.224 -2.357 -2.458; O -0.913 -2.016 -0.157; H -2.732 -1.257 -1.846; H -2.930 -2.924 -2.511; H -3.314 -2.598 -0.780; H -1.183 -3.789 -1.066; H -0.319 -1.293 -2.733; H 0.820 -2.567 -2.180; H -0.473 -2.960 -3.343; C -1.265 2.638 2.710; C -0.290 1.489 2.919; C 1.124 1.949 3.241; O -0.262 0.682 1.737; H -2.267 2.261 2.458; H -0.917 3.294 1.895; H -1.346 3.245 3.625; H -0.658 0.835 3.728; H 1.511 2.593 2.434; H 1.136 2.529 4.176; H 1.798 1.088 3.362"}}, {"species": "Zr(OiPr)4⁻", "spin": "doublet", "⟨S²⟩_in_ωB97M-V": 0.75, "starts_relaxed": {"by the learned potential": 38, "by DFT": 3}, "in_ωB97X-D3(BJ)": {"parts": [{"part": "Zr", "count": 1, "Hirshfeld_charge_e": 0.56, "Hirshfeld_spin": 0.82}, {"part": "OiPr", "count": 2, "distances_Å": {"Zr–O": 2.02}, "Hirshfeld_charge_e": -0.4, "Hirshfeld_spin": 0.05}, {"part": "OiPr", "count": 2, "distances_Å": {"Zr–O": 2.045}, "Hirshfeld_charge_e": -0.38, "Hirshfeld_spin": 0.04}], "angles_degrees": {"O–Zr–O": [89, 92, 99, 153, 154]}, "zero_point_energy_eV": 10.626, "atoms_Å": "Zr 0.000 0.000 0.000; C -1.354 3.660 0.278; C -1.392 2.754 -0.958; C -2.777 2.122 -1.132; O -0.405 1.778 -0.868; H -1.542 3.049 1.175; H -2.108 4.465 0.217; H -0.356 4.118 0.375; H -1.193 3.387 -1.854; H -3.562 2.890 -1.253; H -2.785 1.468 -2.019; H -3.012 1.506 -0.248; C 2.448 -2.510 -1.738; C 2.828 -1.300 -0.877; C 3.198 -1.734 0.545; O 1.788 -0.376 -0.863; H 2.201 -2.179 -2.760; H 3.271 -3.245 -1.794; H 1.556 -2.991 -1.307; H 3.727 -0.824 -1.331; H 4.055 -2.432 0.547; H 3.461 -0.853 1.152; H 2.332 -2.230 1.014; C -1.959 -3.438 -0.702; C -1.385 -2.857 0.596; C -0.910 -3.970 1.536; O -0.337 -1.992 0.319; H -1.177 -4.004 -1.237; H -2.813 -4.112 -0.508; H -2.295 -2.621 -1.359; H -2.209 -2.311 1.108; H -0.101 -4.545 1.055; H -0.510 -3.532 2.464; H -1.729 -4.663 1.799; C -2.996 0.020 3.148; C -1.491 -0.043 2.864; C -0.701 0.770 3.896; O -1.232 0.417 1.581; H -3.544 -0.576 2.401; H -3.347 1.064 3.074; H -3.240 -0.365 4.154; H -1.173 -1.105 2.963; H -0.996 1.832 3.843; H -0.872 0.406 4.925; H 0.376 0.707 3.673"}}], "run_times": ["ωB97X-D3(BJ) relaxations of a neutral species, with its vibrations, and its single points in four functionals and with spin–orbit coupling, and its ions at that structure, its Hartree–Fock orbitals and its dipole in small fields, in PySCF (45 atoms): 17,620 s on 32 vCPUs (Intel Xeon).", "search over the ions' shapes, conformers and spins, with the learned potential OrbMol-v2, 3 runs (11 to 45 atoms): 86 to 557 s each on 4 vCPUs (AMD EPYC).", "ωB97X-D3(BJ) relaxations of a cation, with its vibrations, and its single points in four functionals and with spin–orbit coupling, in PySCF (45 atoms): 7,464 s on 32 vCPUs (AMD EPYC).", "ωB97X-D3(BJ) relaxations of an anion, with its vibrations, and its single points in four functionals and with spin–orbit coupling, in PySCF (45 atoms): 7,744 s on 32 vCPUs (Intel Xeon).", "ωB97X-D3(BJ) relaxations of a neutral species, with its vibrations, and its single points in four functionals and with spin–orbit coupling, and its ions at that structure, its Hartree–Fock orbitals and its dipole in small fields, in PySCF (34 atoms): 3,748 s on 16 vCPUs (AMD EPYC).", "ωB97X-D3(BJ) relaxations of a cation, with its vibrations, and its single points in four functionals and with spin–orbit coupling, in PySCF (34 atoms): 2,497 s on 16 vCPUs (AMD EPYC).", "ωB97X-D3(BJ) relaxations of an anion, with its vibrations, and its single points in four functionals and with spin–orbit coupling, in PySCF (34 atoms): 6,947 s on 16 vCPUs (AMD EPYC).", "ωB97X-D3(BJ) relaxations of a neutral species, with its vibrations, and its single points in four functionals and with spin–orbit coupling, and its ions at that structure, its Hartree–Fock orbitals and its dipole in small fields, in PySCF (11 atoms): 657 s on 4 vCPUs (AMD EPYC).", "ωB97X-D3(BJ) relaxations of a cation, with its vibrations, and its single points in four functionals and with spin–orbit coupling, in PySCF (11 atoms): 291 s on 4 vCPUs (AMD EPYC).", "ωB97X-D3(BJ) relaxations of an anion, with its vibrations, and its single points in four functionals and with spin–orbit coupling, in PySCF (11 atoms): 451 s on 4 vCPUs (AMD EPYC)."]}